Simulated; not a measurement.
{"formula": "La5Si3", "space_group": "I4/mcm", "property": "Bader charges", "method": {"name": "r²SCAN, with Bader's analysis of the density", "program": "our DFT code", "known_error": "In our tests on over 100 crystals, our DFT code's and VASP's mean charges of an element differed by 0.01 e in the median, and by about 0.3 e at most, in perchlorates, where our DFT code's match a calculation with all the electrons."}, "notes": ["Sites are numbered by element in the order of the structure's list, and are given only where an element's atoms differ by 0.05 e or more.", "A Bader charge is not an oxidation state: in a salt it's usually smaller, and in an alloy it also counts how the atoms share the space.", "Our own script averages the atoms' charges, and gives any maximum of the density on a bond between two like atoms of a non-metal or metalloid to those atoms.", "Electrons between the atoms, as in an electride, count as an atom's unless the density has a maximum there.", "The remaining notes are on the crystal's structure and ground state.", "A crystal with this formula and space group has been made, but this one began from another, predicted structure, and needn't have the same arrangement of atoms.", "r²SCAN can give a metal moments that are too large, or that the real one lacks, and can choose the wrong order."], "caution": "The crystal's structure or ground state is in some doubt; see the notes after the results.", "structure": {"cell": {"a": 12.138, "c": 6.177}, "sites": [["La", "4b", 0, 0.5, 0.25], ["La", "16k", 0.0899, 0.2122, 0], ["Si", "4a", 0, 0, 0.25], ["Si", "8h", 0.1577, 0.6577, 0]], "relaxed_in": "r²SCAN", "starting_structure": "a guess, made by putting other elements into a known structure and scaling its cell"}, "values": {"mean_charges_e": {"La": 1.09, "Si": -1.81}, "charges_of_unlike_sites_e": {"La1": 0.83, "La2": 1.15, "Si1": -1.61, "Si2": -1.92}, "mean_basin_volumes_Å3": {"La": 25.9, "Si": 32.7}}, "ground_state": {"method": "r²SCAN", "program": "our DFT code", "energy_above_hull_meV_per_atom": 41, "magnetic_order": "antiferromagnetic", "kind_of_order_is_decided_in_this_method": false}, "notes_on_the_results": {"notes": ["The remaining notes are on the crystal's structure and ground state.", "The crystal lies 41 meV per atom above another structure of this formula, a measured one (COD 1531377) in space group I4/mcm too but with its atoms arranged differently.", "The magnetic order is undecided, since the lowest states are too close to rank with confidence."]}, "run_times": {"this_property": ["Our DFT code, r²SCAN single point with Bader charges, 2 runs (32 atoms, 96 k-points, spin-polarised): 1.9 to 3.1 min each on 16 vCPUs (Intel Xeon)."]}}